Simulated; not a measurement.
{"material": "amorphous Hf₅₈Si₄₂ oxide", "nominal_atomic_percent": {"Hf": 19.33, "O": 66.67, "Si": 14.0}, "how_its_cells_were_made": "The learned potential PET-MAD-S 1.6 cooled 6 melts of about 100 atoms (starting temperature 4100 to 4500 K) at 90 to 99 K/ps, with its pressure corrected to DFT's, to 45% of their starting temperature, and then to 300 K in a few ps. VASP, in r²SCAN+rVV10 without spin, then relaxed each glass's atoms and volume at 0 K. Springs kept the hot anions from pairing. So fast a quench leaves more disorder than a real glass has, and the composition may really crystallise or unmix.", "cell": "Number 5 of 6. One cell's values scatter about the glass's.", "atoms_in_the_cell": {"Hf": 19, "O": 66, "Si": 14}, "structure": {"method": "A learned potential's quench, last relaxed in r²SCAN+rVV10 by our DFT code.", "cubic_cell_side_angstrom": 10.841, "positions_angstrom": {"Hf": [[2.64, 6.01, 8.18], [8.43, 10.01, 6.54], [7.52, 0.3, 10.06], [7.1, 5.14, 10.37], [3.79, 5.67, 4.75], [5.92, 4.79, 7.2], [6.19, 4.54, 2.9], [5.3, 9.19, 5.53], [10.24, 4.23, 1.78], [2.3, 3.44, 3.16], [5.25, 2.05, 1.21], [6.23, 1.58, 5.36], [10.27, 1.69, 4.83], [2.58, 0.78, 10.49], [8.49, 2.69, 7.66], [6.26, 7.99, 8.87], [2.53, 1.18, 6.48], [10.67, 7.33, 7.08], [4.98, 1.83, 8.5]], "O": [[3.73, 5.26, 0.59], [4.6, 1.86, 6.43], [3.55, 2.67, 10.77], [4.95, 3.7, 8.57], [5.53, 4.67, 4.91], [7.36, 1.49, 1.08], [4.85, 6.08, 2.87], [5.37, 8.79, 3.52], [7.23, 6.25, 6.76], [0.81, 1.24, 9.96], [3.41, 7.73, 1.31], [4.93, 0.14, 1.73], [10.41, 6.63, 8.87], [7.03, 3.25, 6.33], [8.22, 8.21, 2.19], [0.62, 0.23, 3.58], [8.9, 1.23, 3.38], [10.16, 3.29, 6.27], [5.47, 0.95, 10.27], [7.68, 4.18, 8.71], [2.7, 9.72, 10.69], [7.51, 6.27, 4.0], [2.47, 5.67, 2.94], [2.59, 4.18, 4.93], [10.12, 7.85, 0.31], [7.39, 8.46, 5.55], [3.18, 0.85, 8.5], [9.51, 6.81, 5.58], [9.86, 9.03, 7.45], [10.56, 9.1, 2.43], [9.31, 5.26, 0.03], [0.64, 0.78, 6.11], [2.58, 1.61, 4.29], [5.2, 8.27, 7.28], [1.5, 4.0, 1.14], [3.14, 9.97, 6.07], [4.04, 5.65, 6.85], [5.04, 0.24, 4.34], [5.78, 6.01, 9.11], [9.54, 9.97, 4.83], [2.99, 10.0, 3.15], [7.18, 5.91, 1.58], [0.22, 3.14, 3.41], [10.48, 3.32, 8.71], [7.46, 9.68, 8.66], [4.29, 3.36, 2.57], [5.13, 8.66, 10.31], [2.26, 1.34, 1.75], [1.84, 7.73, 7.02], [0.9, 5.31, 7.17], [9.72, 6.0, 2.57], [7.94, 7.07, 9.85], [8.76, 10.11, 0.46], [8.36, 3.67, 2.48], [3.52, 7.7, 5.04], [6.46, 10.66, 6.29], [8.6, 1.21, 6.11], [2.98, 7.35, 9.54], [9.13, 1.35, 9.26], [1.86, 2.89, 7.22], [2.2, 4.55, 9.45], [0.99, 8.7, 4.83], [9.94, 2.71, 0.51], [6.16, 3.83, 0.8], [6.95, 1.48, 8.3], [6.49, 2.33, 3.32]], "Si": [[10.79, 9.6, 3.93], [8.25, 6.65, 2.55], [2.36, 8.59, 5.72], [10.37, 2.18, 9.93], [2.16, 0.53, 3.14], [4.65, 10.14, 3.04], [7.91, 6.91, 5.48], [3.56, 8.36, 10.65], [9.51, 6.73, 10.18], [3.56, 6.24, 1.88], [2.72, 4.11, 0.04], [7.94, 2.09, 2.48], [0.52, 3.74, 7.32], [9.4, 8.92, 1.31]]}}, "density": {"method": "The volume that VASP's r²SCAN+rVV10 gave after the learned potential's quench.", "known_error": "It was 4% from the measured density (root mean square) in 45 oxide glasses and dense films.", "g_per_cm3": 6.31}, "thermal_conductivity": {"method": "Calculated by the harmonic theory of Allen and Feldman, in r²SCAN+rVV10 without spin, by our plane-wave PAW DFT code. That relaxed the cell's atoms again at its volume, to 0.003 eV/Å, and found its force constants by perturbation theory, at 500 eV and Γ. They were interpolated to 4×4×4 wavevectors, with the long-ranged forces of the Born charges. A mode's diffusivity sums its couplings to the others by the heat flux, and we gave that sum's delta function a Gaussian's standard deviation of 1.3 meV, which is four spacings of the lower half of the modes. The modes have Bose–Einstein statistics, and the structure is frozen at every temperature. Anharmonicity, the long free paths of sound waves, any electrons' heat and a film's interfaces are left out.", "known_error": "It usually reads low, and it failed its check on films. For about 55 bulk oxide glasses at room temperature, it gave a median 0.8 of the measured value, and 0.65 to 1.1 for eight in ten. About a quarter of those were measured as diffusivities, which we multiplied by our own heat capacities. For 19 oxide and nitride films the median was 0.8 too, but that range was 0.5 to 1.6, and it predicted the changes between one laboratory's films no better than assuming none. In–Zn and In–Ga–Zn oxides read 0.45 to 0.75, and no oxide of Hf or Zr could be checked. Other temperatures are nearly unchecked, and the cold values can be much lower still, as Si₃N₄'s was at 100 K.", "at_300_k_w_per_m_k": 0.641, "along_x_y_and_z_at_300_k_w_per_m_k": [0.626, 0.603, 0.695], "by_temperature_w_per_m_k": {"100 K": 0.328, "150 K": 0.445, "200 K": 0.532, "250 K": 0.595, "300 K": 0.641, "400 K": 0.703, "500 K": 0.74, "600 K": 0.763}}, "dielectric_response": {"method": "Perturbation theory in r²SCAN+rVV10 by our DFT code, on a shifted 2×2×2 mesh, with the ions' part from the harmonic modes at Γ. One soft mode can dominate that part in a cell.", "known_error": "These weren't themselves checked against measurements. In 356 oxide cells both constants were a median 2% above those of a method in VASP, whose static constant erred by about 25% against measured oxides. That one was 1.6 to 1.8 times too high for five of nine films with much La or Zr, and only 0.4 to 0.6 of the four highest measured constants, those of Nb₂O₅, SrTa₂O₆, LaLuO₃ and a bismuth borate.", "electronic_dielectric_constant": 3.37, "static_dielectric_constant": 11.9, "mean_born_charges_e": {"Hf": 4.72, "O": -2.1, "Si": 3.51}}, "run_times": ["r²SCAN+rVV10 relaxation, perturbation theory with a field and Allen–Feldman sums in our DFT code (99 atoms): 667 s on 16 vCPUs (AMD EPYC)."]}